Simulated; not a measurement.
{"formula": "Ba3GaAlSi2", "space_group": "Imm2", "property": "plasma frequency and Fermi velocity", "method": {"name": "r²SCAN", "program": "The DFT code and BoltzTraP2 26.3.1", "known_error": "In our tests on 28 metals, its plasma frequencies missed the measured ones by 13% in the median and were mostly too high, most of all in the magnets Fe and FeSn, at 1.7 and 2.6 times the measured."}, "notes": ["BoltzTraP2 interpolated the bands from 484 irreducible k-points. The sums over the Fermi surface are at 300 K, without spin–orbit coupling. The plasma frequency is Drude's, unscreened. All electrons are taken to have one mean free path λ, which isn't calculated. Correlations that make electrons heavier are left out."], "structure": {"cell": {"a": 4.289, "b": 5.118, "c": 19.833}, "sites": [["Ba", "2a", 0, 0, 0], ["Ba", "2a", 0, 0, 0.3673], ["Ba", "2b", 0, 0.5, 0.6805], ["Ga", "2b", 0, 0.5, 0.1189], ["Al", "2b", 0, 0.5, 0.2463], ["Si", "2a", 0, 0, 0.5502], ["Si", "2a", 0, 0, 0.8147]], "relaxed_in": "r²SCAN", "starting_structure": "a calculated one from the Open Quantum Materials Database"}, "values": {"plasma_frequency_eV": 2.13, "rms_fermi_velocity_1e5_m_per_s": 3.86, "resistivity_times_mean_free_path_1e-16_ohm_m2": 43.1, "lowest_plasma_frequency_eV": 0.66, "highest_plasma_frequency_eV": 3.03, "resistivity_times_mean_free_path_along_best_axis_1e-16_ohm_m2": 22.9, "resistivity_times_mean_free_path_along_worst_axis_1e-16_ohm_m2": 389}, "ground_state": {"method": "r²SCAN", "program": "dft", "energy_above_hull_meV_per_atom": 0, "magnetic_order": "none"}, "notes_on_the_results": {"notes": ["The plasma frequency is 3.03 eV along a, 2.02 along b and 0.66 along c, with a root mean square of 2.13. On their own k-mesh, these sums have 0.36 states per eV and atom at the Fermi level.", "The resistivity times λ is 22.9 × 10⁻¹⁶ Ω m² along a, 43.0 along b and 389 along c, with a harmonic mean of 43.1."]}, "run_times": {"this_property": ["r²SCAN single point with band energies (7 atoms, 200 k-points, bands at 73 k-points): 28 s on 4 vCPUs (AMD EPYC).", "r²SCAN single point with band energies, 4 runs (7 atoms, 200 k-points): from 14 s (bands at 320 k-points) to 24 s (bands at 192 k-points) on 16 vCPUs, summing to 73 s.", "BoltzTraP2, band interpolation and Boltzmann transport, 3 runs (7 atoms, 4 bands): from 3 s (73 irreducible k-points) to 3 s (484 irreducible k-points) on 4 vCPUs (Intel Xeon), summing to 9 s.", "Together these used 22 vCPU-minutes."]}}